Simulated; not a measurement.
{"formula": "CaCu3Sn2", "space_group": "C2/m", "property": "Mössbauer parameters", "of": {"nucleus": "119Sn"}, "method": {"name": "r²SCAN", "program": "dft", "known_error": "In our tests its isomer shifts missed 27 measured ones by 0.12 mm/s on average, and its splittings were typically a quarter off, and too large for tin(II)."}, "notes": ["The parameters are for atoms at rest. Velocities are for the γ ray of 23.87 keV. The splitting has the sign of eQVzz, for the excited level's tabulated quadrupole moment Q of −132 mb (Stone, IAEA, INDC(NDS)-0833, 2021). A site's number counts its element's sites in the structure's order.", "The isomer shift is against CaSnO₃ or SnO₂, from the density at the nucleus by a straight line that is fitted to the measured shifts of 27 sites. How well it ranks similar crystals hasn't been tested.", "Spin–orbit coupling is left out, which can move the gradients at and beside Sn. In our tests it moved some heavy elements' by next to nothing, and Bi's in Bi₂Se₃ by over half."], "structure": {"cell": {"a": 16.482, "b": 4.31, "c": 7.502, "beta": 115.78}, "sites": [["Ca", "4i", 0.1507, 0, 0.0969], ["Cu", "4i", 0.0129, 0, 0.6693], ["Cu", "4i", 0.3003, 0, 0.5301], ["Cu", "4i", 0.4156, 0, 0.3803], ["Sn", "4i", 0.1814, 0, 0.6698], ["Sn", "4i", 0.4706, 0, 0.7875]], "relaxed_in": "r²SCAN", "starting_structure": "a calculated one from the Alexandria database"}, "values": {"sites": {"Sn1": {"isomer_shift_mm_per_s": 1.8, "quadrupole_splitting_mm_per_s": -0.84, "Vzz_1e21_V_per_m2": 10.1, "asymmetry": 0.2, "Vzz_axis": "at 88° to its shortest bond (to Cu)"}, "Sn2": {"isomer_shift_mm_per_s": 1.86, "quadrupole_splitting_mm_per_s": -1.39, "Vzz_1e21_V_per_m2": 16.5, "asymmetry": 0.25, "Vzz_axis": "at 75° to its shortest bond (to Cu)"}}, "mean_isomer_shift_mm_per_s": 1.83}, "ground_state": {"method": "r²SCAN", "program": "dft", "energy_above_hull_meV_per_atom": 70, "magnetic_order": "none"}, "notes_on_the_results": {"notes": ["By Löwdin's projections, Sn1's valence shell holds 1.53 s and 3.39 p electrons, of which the p orbital along the axis of Vzz holds 1.08 electrons, and the two across it 1.16 each on average; Sn2's valence shell holds 1.49 s and 3.27 p electrons, of which the p orbital along the axis of Vzz holds 0.92 electrons, and the two across it 1.17 each on average. These counts move charge from anions to cations, so they compare only between sites with like neighbours, and to about 0.03 electron. In our tests such counts followed large changes of a gradient, but not always those of about 10%. In a few test crystals an s electron was worth about +3.6 mm/s of shift, and a p electron −0.4."]}, "run_times": {"this_property": ["r²SCAN single point with electric field gradients, 2 runs (12 atoms): 25 s (384 k-points) and 51 s (972 k-points) on 16 vCPUs (Intel Xeon).", "r²SCAN single point (12 atoms, 384 k-points): 34 s on 16 vCPUs (Intel Xeon).", "Together these used 29 vCPU-minutes."]}}